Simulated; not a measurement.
{"formula": "RaMg2Sb2", "space_group": "P-3m1", "property": "band gap", "method": {"name": "HSE06, without phonons or spin–orbit coupling, but for the values that name the coupling", "program": "dft", "known_error": "In our tests on 150 semiconductors to which it gave 1 to 4 eV, HSE06 missed the measured gap by 0.3 eV on average, and was up to about 1 eV too narrow in ionic ones."}, "notes": ["The change that spin–orbit coupling makes to the gap is from HSE06 made self-consistent with it.", "In our tests on 16 gaps under 4 eV, HSE06 with the coupling was 0.2 eV narrower than measured on average, and it can be 1 eV narrower in an ionic crystal.", "The remaining notes are on the crystal's structure and ground state.", "Nearly all the compounds of Ra from which the hull is built are copies of like elements' compounds, so a missing competing phase is likelier than usual."], "values": {"band_gap_eV": 1.42, "gap_type": "indirect", "valence_top_at": "Γ", "conduction_bottom_at": "M", "least_direct_gap_eV": 1.91, "least_direct_gap_at": "Γ", "band_gap_with_spin_orbit_eV": 1.19, "least_direct_gap_with_spin_orbit_eV": 1.68}, "structure": {"cell": {"a": 4.805, "c": 8.36}, "sites": [["Ra", "1a", 0, 0, 0], ["Mg", "2d", "1/3", "2/3", 0.3791], ["Sb", "2d", "1/3", "2/3", 0.725]], "relaxed_in": "r²SCAN+rVV10", "starting_structure": "a calculated one, made by putting other elements into a structure from the Materials Project or the Crystallography Open Database, with its cell estimated from like compounds, by learned potentials and a fit to DFT's volumes"}, "ground_state": {"method": "r²SCAN+rVV10", "program": "dft", "energy_above_hull_meV_per_atom": 0, "band_gap_eV": 1.21, "band_gap_with_spin_orbit_eV": 1.01, "magnetic_order": "none"}, "run_times": {"this_property": ["HSE06 single point with band energies (5 atoms, 144 k-points, bands at 2 k-points): 17 min on 16 vCPUs (AMD EPYC).", "HSE06 single point (5 atoms, 36 k-points): 9 s on 16 vCPUs (AMD EPYC).", "HSE06+SOC single point (5 atoms, 36 k-points): 7.0 min on 16 vCPUs (AMD EPYC).", "Together these used 6.4 vCPU-hours."]}}